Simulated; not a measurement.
{"formula": "ScTiNi14", "space_group": "P4/mmm", "property": "magnetocrystalline anisotropy and orbital moments", "method": {"name": "r²SCAN with spin–orbit coupling, in the projected form, by second variation, summed by tetrahedra, without the spins' canting", "program": "dft", "known_error": "On 20 ferromagnetic metals in our tests, given their measured structures and orders, it had the measured easy direction for 16 and the anisotropy constant within a factor of two for 10, but another order can reverse its sign. r²SCAN has no unique form for spins that can tilt. On 60 random magnets with small cells, in the DFT code but with smearing, older PAW data and coarser k-meshes, the spin–orbit part in its multicollinear form, which we trust less, differed from the projected form's by a median of 21%, and had the other sign for 6."}, "notes": ["The anisotropy field is 2K/M, the magnetic hardness is √(K/μ₀M²), and the bound on the energy product is for a coercivity as large as that field.", "The anisotropy is for 0 K, and includes the dipolar energy. We haven't tested the orbital moments against measurements.", "An element's sites are numbered as they come in the structure.", "The remaining notes are on the crystal's structure and ground state.", "r²SCAN can give a metal moments that are too large, or that the real one lacks, and can choose the wrong order."], "structure": {"cell": {"a": 5.027, "c": 7.114}, "sites": [["Sc", "1a", 0, 0, 0], ["Ti", "1c", 0.5, 0.5, 0], ["Ni", "1b", 0, 0, 0.5], ["Ni", "1d", 0.5, 0.5, 0.5], ["Ni", "2e", 0, 0.5, 0.5], ["Ni", "2f", 0, 0.5, 0], ["Ni", "8r", 0.2535, 0.2535, 0.262]], "relaxed_in": "r²SCAN", "starting_structure": "a calculated one from the Alexandria database"}, "values": {"anisotropy_constant_MJ_per_m3": 0.46, "anisotropy_energy_meV_per_magnetic_atom": 0.043, "easy_axis": "c", "direction_is_clear_of_the_k_point_error": true, "anisotropy_field_T": 2.5, "magnetic_hardness_parameter": 1.64, "bound_on_the_energy_product_kJ_per_m3": 42, "spin_magnetisation_T": 0.46, "orbital_moments_μB": {"spins along c": {"Sc": -0.001, "Ti": -0.006, "Ni1": 0.092, "Ni2": 0.093, "Ni3": 0.044, "Ni4": 0.011, "Ni5": 0.039}, "spins along a": {"Sc": -0.003, "Ti": -0.007, "Ni1": 0.09, "Ni2": 0.088, "Ni3": 0.051, "Ni4": 0.013, "Ni5": 0.033}}}, "ground_state": {"method": "r²SCAN", "program": "dft", "energy_above_hull_meV_per_atom": 55, "magnetic_order": "ferromagnetic"}, "notes_on_the_results": {"notes": ["Spin–orbit coupling is added to the collinear state by second variation. In r²SCAN the spin moments within atomic spheres are Sc −0.09, Ti −0.20, Ni1 0.91, Ni2 0.98, Ni3 0.78, Ni4 0.21, Ni5 0.56 μB.", "The easy axis is c. Spins at right angles to it, along a, cost 0.043 meV per magnetic atom more, so K = 0.46 MJ/m³, to within about 0.05 from the k-points and how they are summed.", "In meV per magnetic atom, the energy along a less that along c is made of +0.0364 from spin–orbit coupling in second variation with smearing, +0.0092 from removing the smearing and −0.0029 from the dipolar fields between the atoms (without a sample's shape). Half the change in each element's spin–orbit energy is Sc −0.0002, Ti −0.0006, Ni +0.0366. That splits what two elements cause together equally between them, and would add up to the first part if second order were exact.", "Orbital moments are means over a site's atoms, projected on orthogonalised (Löwdin) atomic orbitals, in second variation, and positive where parallel to the atom's spin.", "The dipolar part is summed over the spin density of the run without spin–orbit coupling. It leaves out each atom's field on itself, taking an atom to be all the points that lie nearest to it.", "In its projected form, r²SCAN sees the spin density only along the direction that is being tested, so a tilt of the spins away from that direction has no exchange field. Symmetry lets the spins cant when they lie along some of these directions. The projected form leaves out the energy of that canting, which can exceed the whole anisotropy, and reverse its sign.", "By the DFT code's own check, the state without spin–orbit coupling may be unstable. No lower one was sought, and it could have another anisotropy.", "The finest k-mesh has 1,728 points. The directions' energies are summed on it by tetrahedra, which have no smearing but converge more slowly with the k-mesh. The density, the spin and orbital moments and the elements' shares have a Gaussian smearing of 0.1 eV. The PAW data and the cutoff, of 528 eV, are the defaults of the DFT code."]}, "run_times": {"this_property": ["r²SCAN single point (16 atoms, 216 k-points, spin-polarised): 22 s on 8 vCPUs (Intel Xeon).", "NumPy and SciPy, dipolar sum over the spin density: 7 s on 8 vCPUs (Intel Xeon).", "r²SCAN single point with force-theorem magnetic anisotropy, continued from the converged state (16 atoms, 216 k-points, 1,728-point k-mesh for the non-self-consistent bands, spin-polarised): 3.7 min on 8 vCPUs (Intel Xeon).", "Together these used 33 vCPU-minutes."]}}